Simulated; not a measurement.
{"material": "amorphous Dy₁O₁.₀₉N₀.₂₇ on GaN", "family": "amorphous insulators on GaN and silicon carbide", "design": {"channel": "GaN", "host": "Dy", "guest": null, "share": 0.2, "nitrogen": 0.2}, "what": "one periodic stack of amorphous Dy₁O₁.₀₉N₀.₂₇ and GaN(0001), with two interfaces", "formula": "Dy44Ga120H18N134O54", "method": "Quenched from the melt with the learned potential PET-MAD, and partly relaxed in r²SCAN (our DFT code) with the channel's inner planes held. The barriers use this stack's line-up, HSE06 edges for the channel, and dielectric-dependent PBE0 edges for the vibrating glass. The channel is two mirrored halves, whose backs are capped with hydrogen and face each other across a gap.", "check_against_measurements": {"summary": "Barriers for holes were compared with 18 photoemission values from three groups, mostly of simple oxides on GaN. A change of insulator within one group's values was 0.63 eV off, against 1.03 eV for predicting no change, but among the metal oxides alone it was hardly better than predicting no change. Barriers for electrons failed the same check (1.6 eV off, no better than no change), and oxynitrides, the interface's own dipole and the other properties are unchecked.", "properties": {"barrier for holes": {"bar": "missed, with an error in a change of 0.63 eV, where 0.5 was allowed and predicting no change gives 1.03", "least_change_taken_as_resolved": "0.65 eV"}}, "failed": {"barrier for electrons": "an error in a change of 1.63 eV, against a bar of 0.50 and 1.60 for predicting no change"}}, "known_limit": "Against 12 measured cases on GaN and SiC, ten of this method's conduction edges were within about 0.8 eV, as often high as low. MgO's was about 3 eV too low, and that of an oxide of Al and Ti 1.5 eV too high. So a change in the barrier for electrons between insulators was no better than predicting none. Where our DFT code holds a lanthanide's 4f shell in the core, it uses pslibrary's PAW files with an added f projector. That projector was set by agreement with VASP, so a repeat in VASP isn't wholly independent.", "caveats": ["The learned potential treated Dy as Y. DFT has Dy with its 4f shell in the core, so the edges leave out any 4f levels.", "By our own rule, a cell is partly crystallised if its cations' strongest Bragg peak is over half a perfect crystal's. Glassy ones have 0.15 to 0.4 of it, and some lie between.", "The hybrid's gaps of these glasses can miss those of real films by about 2 eV either way. Silica's is 9.9 eV against a measured 8.9 (Afanas'ev and Stesmans, 2000), and MgO's barriers on GaN are 2.3 eV for holes and 0.1 for electrons, against a measured 1.2 and 2.8 (Supardan and colleagues, 2019)."], "quench_ps": 13.8, "partly_crystallised": false, "strongest_bragg_peak_of_the_cations": 0.459, "barriers_ev": {"electrons": 1.103, "holes": -0.532}, "r2scan_gap_at_one_k_point_ev": 1.307, "largest_force_left_ev_angstrom": 0.084, "structure_from_learned_potential": {"lattice_angstrom": [[9.567, 5.524, 0.0], [-9.567, 5.524, 0.0], [0.0, 0.0, 48.116]], "sites_fractional": [["Ga", 0.0073, 0.5042, 0.584], ["Ga", 0.1657, 0.8357, 0.5826], ["Ga", 0.9972, 0.9948, 0.5845], ["Ga", 0.1529, 0.3138, 0.5831], ["Ga", 0.3266, 0.6633, 0.5829], ["Ga", 0.3524, 0.1706, 0.5862], ["Ga", 0.4954, 0.5059, 0.588], ["Ga", 0.6675, 0.8481, 0.5828], ["Ga", 0.4965, 0.9966, 0.5733], ["Ga", 0.6664, 0.3439, 0.5851], ["Ga", 0.8304, 0.6661, 0.5759], ["Ga", 0.8276, 0.172, 0.585], ["N", 0.1661, 0.6704, 0.5691], ["N", 0.3314, 0.0002, 0.5682], ["N", 0.1721, 0.1568, 0.5712], ["N", 0.3233, 0.4919, 0.5713], ["N", 0.4949, 0.8278, 0.5677], ["N", 0.5035, 0.345, 0.5707], ["N", 0.6646, 0.6739, 0.5714], ["N", 0.8378, 0.0095, 0.5704], ["N", 0.6622, 0.1715, 0.5703], ["N", 0.8372, 0.5015, 0.5696], ["N", 0.9975, 0.8325, 0.5688], ["N", 0.9955, 0.332, 0.5701], ["Ga", 0.1666, 0.6669, 0.529], ["Ga", 0.3306, 0.0007, 0.5278], ["Ga", 0.1681, 0.1652, 0.5301], ["Ga", 0.332, 0.498, 0.5302], ["Ga", 0.4989, 0.8301, 0.5274], ["Ga", 0.4999, 0.3349, 0.5302], ["Ga", 0.6636, 0.6665, 0.5292], ["Ga", 0.835, 0.002, 0.5296], ["Ga", 0.6692, 0.1701, 0.5286], ["Ga", 0.8343, 0.4985, 0.5286], ["Ga", 0.0012, 0.835, 0.5282], ["Ga", 0.0001, 0.3333, 0.5295], ["N", 0.0, 0.5, 0.5158], ["N", 0.1667, 0.8333, 0.5158], ["N", 0.0, 0.0, 0.5158], ["N", 0.1667, 0.3333, 0.5158], ["N", 0.3333, 0.6667, 0.5158], ["N", 0.3333, 0.1667, 0.5158], ["N", 0.5, 0.5, 0.5158], ["N", 0.6667, 0.8333, 0.5158], ["N", 0.5, 0.0, 0.5158], ["N", 0.6667, 0.3333, 0.5158], ["N", 0.8333, 0.6667, 0.5158], ["N", 0.8333, 0.1667, 0.5158], ["Ga", 0.0, 0.5, 0.4752], ["Ga", 0.1667, 0.8333, 0.4752], ["Ga", 0.0, 0.0, 0.4752], ["Ga", 0.1667, 0.3333, 0.4752], ["Ga", 0.3333, 0.6667, 0.4752], ["Ga", 0.3333, 0.1667, 0.4752], ["Ga", 0.5, 0.5, 0.4752], ["Ga", 0.6667, 0.8333, 0.4752], ["Ga", 0.5, 0.0, 0.4752], ["Ga", 0.6667, 0.3333, 0.4752], ["Ga", 0.8333, 0.6667, 0.4752], ["Ga", 0.8333, 0.1667, 0.4752], ["N", 0.1667, 0.6667, 0.4619], ["N", 0.3333, 1.0, 0.4619], ["N", 0.1667, 0.1667, 0.4619], ["N", 0.3333, 0.5, 0.4619], ["N", 0.5, 0.8333, 0.4619], ["N", 0.5, 0.3333, 0.4619], ["N", 0.6667, 0.6667, 0.4619], ["N", 0.8333, 1.0, 0.4619], ["N", 0.6667, 0.1667, 0.4619], ["N", 0.8333, 0.5, 0.4619], ["N", 0.0, 0.8333, 0.4619], ["N", 1.0, 0.3333, 0.4619], ["Ga", 0.1667, 0.6667, 0.4212], ["Ga", 0.3333, 1.0, 0.4212], ["Ga", 0.1667, 0.1667, 0.4212], ["Ga", 0.3333, 0.5, 0.4212], ["Ga", 0.5, 0.8333, 0.4212], ["Ga", 0.5, 0.3333, 0.4212], ["Ga", 0.6667, 0.6667, 0.4212], ["Ga", 0.8333, 1.0, 0.4212], ["Ga", 0.6667, 0.1667, 0.4212], ["Ga", 0.8333, 0.5, 0.4212], ["Ga", 0.0, 0.8333, 0.4212], ["Ga", 1.0, 0.3333, 0.4212], ["N", 0.0, 0.5, 0.4079], ["N", 0.1667, 0.8333, 0.4079], ["N", 0.0, 0.0, 0.4079], ["N", 0.1667, 0.3333, 0.4079], ["N", 0.3333, 0.6667, 0.4079], ["N", 0.3333, 0.1667, 0.4079], ["N", 0.5, 0.5, 0.4079], ["N", 0.6667, 0.8333, 0.4079], ["N", 0.5, 0.0, 0.4079], ["N", 0.6667, 0.3333, 0.4079], ["N", 0.8333, 0.6667, 0.4079], ["N", 0.8333, 0.1667, 0.4079], ["Ga", 0.0, 0.5, 0.3672], ["Ga", 0.1667, 0.8333, 0.3672], ["Ga", 0.0, 0.0, 0.3672], ["Ga", 0.1667, 0.3333, 0.3672], ["Ga", 0.3333, 0.6667, 0.3672], ["Ga", 0.3333, 0.1667, 0.3672], ["Ga", 0.5, 0.5, 0.3672], ["Ga", 0.6667, 0.8333, 0.3672], ["Ga", 0.5, 0.0, 0.3672], ["Ga", 0.6667, 0.3333, 0.3672], ["Ga", 0.8333, 0.6667, 0.3672], ["Ga", 0.8333, 0.1667, 0.3672], ["N", 0.1667, 0.6667, 0.3539], ["N", 0.3333, 1.0, 0.3539], ["N", 0.1667, 0.1667, 0.3539], ["N", 0.3333, 0.5, 0.3539], ["N", 0.5, 0.8333, 0.3539], ["N", 0.5, 0.3333, 0.3539], ["N", 0.6667, 0.6667, 0.3539], ["N", 0.8333, 1.0, 0.3539], ["N", 0.6667, 0.1667, 0.3539], ["N", 0.8333, 0.5, 0.3539], ["N", 0.0, 0.8333, 0.3539], ["N", 1.0, 0.3333, 0.3539], ["H", 0.3333, 1.0, 0.3327], ["H", 0.1667, 0.1667, 0.3327], ["H", 0.3333, 0.5, 0.3327], ["H", 0.5, 0.8333, 0.3327], ["H", 0.6667, 0.6667, 0.3327], ["H", 0.6667, 0.1667, 0.3327], ["H", 0.8333, 0.5, 0.3327], ["H", 0.0, 0.8333, 0.3327], ["H", 1.0, 0.3333, 0.3327], ["Ga", 0.9966, 0.4869, 0.0051], ["Ga", 0.1771, 0.8462, 0.9983], ["Ga", 0.9892, 0.9913, 0.9985], ["Ga", 0.1788, 0.3279, 0.0006], ["Ga", 0.3273, 0.6623, 0.0008], ["Ga", 0.3191, 0.1331, 0.9958], ["Ga", 0.5091, 0.508, 0.9951], ["Ga", 0.669, 0.8285, 0.009], ["Ga", 0.5162, 0.9955, 0.9999], ["Ga", 0.656, 0.3264, 0.998], ["Ga", 0.847, 0.6628, 0.9976], ["Ga", 0.8434, 0.1844, 0.9976], ["N", 0.1598, 0.6666, 0.0125], ["N", 0.3501, 0.9954, 0.015], ["N", 0.1632, 0.1522, 0.012], ["N", 0.3404, 0.5013, 0.0126], ["N", 0.498, 0.8231, 0.0147], ["N", 0.4871, 0.3265, 0.0098], ["N", 0.6794, 0.6641, 0.0133], ["N", 0.8309, 0.0063, 0.0132], ["N", 0.672, 0.1698, 0.0129], ["N", 0.8291, 0.4907, 0.0128], ["N", 0.0021, 0.8323, 0.0126], ["N", 0.0142, 0.3322, 0.0156], ["Ga", 0.1663, 0.6683, 0.0541], ["Ga", 0.3356, 0.0007, 0.0543], ["Ga", 0.1671, 0.1643, 0.0531], ["Ga", 0.3349, 0.5, 0.0534], ["Ga", 0.4978, 0.833, 0.0553], ["Ga", 0.4967, 0.3316, 0.0517], ["Ga", 0.6676, 0.6627, 0.0544], ["Ga", 0.836, 0.0039, 0.0544], ["Ga", 0.6673, 0.1675, 0.0534], ["Ga", 0.8313, 0.4986, 0.054], ["Ga", 0.0002, 0.8331, 0.0533], ["Ga", 0.0017, 0.3321, 0.0553], ["N", 0.0, 0.5, 0.0673], ["N", 0.1667, 0.8333, 0.0673], ["N", 0.0, 0.0, 0.0673], ["N", 0.1667, 0.3333, 0.0673], ["N", 0.3333, 0.6667, 0.0673], ["N", 0.3333, 0.1667, 0.0673], ["N", 0.5, 0.5, 0.0673], ["N", 0.6667, 0.8333, 0.0673], ["N", 0.5, 0.0, 0.0673], ["N", 0.6667, 0.3333, 0.0673], ["N", 0.8333, 0.6667, 0.0673], ["N", 0.8333, 0.1667, 0.0673], ["Ga", 0.0, 0.5, 0.108], ["Ga", 0.1667, 0.8333, 0.108], ["Ga", 0.0, 0.0, 0.108], ["Ga", 0.1667, 0.3333, 0.108], ["Ga", 0.3333, 0.6667, 0.108], ["Ga", 0.3333, 0.1667, 0.108], ["Ga", 0.5, 0.5, 0.108], ["Ga", 0.6667, 0.8333, 0.108], ["Ga", 0.5, 0.0, 0.108], ["Ga", 0.6667, 0.3333, 0.108], ["Ga", 0.8333, 0.6667, 0.108], ["Ga", 0.8333, 0.1667, 0.108], ["N", 0.1667, 0.6667, 0.1213], ["N", 0.3333, 1.0, 0.1213], ["N", 0.1667, 0.1667, 0.1213], ["N", 0.3333, 0.5, 0.1213], ["N", 0.5, 0.8333, 0.1213], ["N", 0.5, 0.3333, 0.1213], ["N", 0.6667, 0.6667, 0.1213], ["N", 0.8333, 1.0, 0.1213], ["N", 0.6667, 0.1667, 0.1213], ["N", 0.8333, 0.5, 0.1213], ["N", 0.0, 0.8333, 0.1213], ["N", 1.0, 0.3333, 0.1213], ["Ga", 0.1667, 0.6667, 0.1619], ["Ga", 0.3333, 1.0, 0.1619], ["Ga", 0.1667, 0.1667, 0.1619], ["Ga", 0.3333, 0.5, 0.1619], ["Ga", 0.5, 0.8333, 0.1619], ["Ga", 0.5, 0.3333, 0.1619], ["Ga", 0.6667, 0.6667, 0.1619], ["Ga", 0.8333, 1.0, 0.1619], ["Ga", 0.6667, 0.1667, 0.1619], ["Ga", 0.8333, 0.5, 0.1619], ["Ga", 0.0, 0.8333, 0.1619], ["Ga", 1.0, 0.3333, 0.1619], ["N", 0.0, 0.5, 0.1752], ["N", 0.1667, 0.8333, 0.1752], ["N", 0.0, 0.0, 0.1752], ["N", 0.1667, 0.3333, 0.1752], ["N", 0.3333, 0.6667, 0.1752], ["N", 0.3333, 0.1667, 0.1752], ["N", 0.5, 0.5, 0.1752], ["N", 0.6667, 0.8333, 0.1752], ["N", 0.5, 0.0, 0.1752], ["N", 0.6667, 0.3333, 0.1752], ["N", 0.8333, 0.6667, 0.1752], ["N", 0.8333, 0.1667, 0.1752], ["Ga", 0.0, 0.5, 0.2159], ["Ga", 0.1667, 0.8333, 0.2159], ["Ga", 0.0, 0.0, 0.2159], ["Ga", 0.1667, 0.3333, 0.2159], ["Ga", 0.3333, 0.6667, 0.2159], ["Ga", 0.3333, 0.1667, 0.2159], ["Ga", 0.5, 0.5, 0.2159], ["Ga", 0.6667, 0.8333, 0.2159], ["Ga", 0.5, 0.0, 0.2159], ["Ga", 0.6667, 0.3333, 0.2159], ["Ga", 0.8333, 0.6667, 0.2159], ["Ga", 0.8333, 0.1667, 0.2159], ["N", 0.1667, 0.6667, 0.2292], ["N", 0.3333, 1.0, 0.2292], ["N", 0.1667, 0.1667, 0.2292], ["N", 0.3333, 0.5, 0.2292], ["N", 0.5, 0.8333, 0.2292], ["N", 0.5, 0.3333, 0.2292], ["N", 0.6667, 0.6667, 0.2292], ["N", 0.8333, 1.0, 0.2292], ["N", 0.6667, 0.1667, 0.2292], ["N", 0.8333, 0.5, 0.2292], ["N", 0.0, 0.8333, 0.2292], ["N", 1.0, 0.3333, 0.2292], ["H", 0.3333, 1.0, 0.2504], ["H", 0.1667, 0.1667, 0.2504], ["H", 0.3333, 0.5, 0.2504], ["H", 0.5, 0.8333, 0.2504], ["H", 0.6667, 0.6667, 0.2504], ["H", 0.6667, 0.1667, 0.2504], ["H", 0.8333, 0.5, 0.2504], ["H", 0.0, 0.8333, 0.2504], ["H", 1.0, 0.3333, 0.2504], ["O", 0.3256, 0.6705, 0.6209], ["Dy", 0.9286, 0.2947, 0.8608], ["N", 0.4108, 0.1625, 0.6237], ["Dy", 0.6656, 0.7558, 0.71], ["O", 0.1771, 0.2186, 0.7938], ["Dy", 0.5302, 0.749, 0.6442], ["O", 0.4447, 0.433, 0.7622], ["O", 0.9712, 0.9565, 0.6227], ["N", 0.5536, 0.5892, 0.9579], ["O", 0.5804, 0.4556, 0.8937], ["O", 0.9281, 0.603, 0.6689], ["O", 0.1633, 0.9038, 0.6743], ["Dy", 0.9926, 0.551, 0.8143], ["O", 0.9292, 0.3084, 0.8141], ["O", 0.1648, 0.8592, 0.6199], ["O", 0.7726, 0.7604, 0.9119], ["Dy", 0.701, 0.2036, 0.8058], ["Dy", 0.5456, 0.0772, 0.64], ["O", 0.7931, 0.0557, 0.9128], ["O", 0.6715, 0.7856, 0.7601], ["O", 0.2945, 0.6632, 0.9631], ["Dy", 0.3738, 0.7964, 0.7085], ["N", 0.5816, 0.5413, 0.8303], ["O", 0.796, 0.1601, 0.7617], ["O", 0.9202, 0.257, 0.6785], ["Dy", 0.8843, 0.8172, 0.7622], ["O", 0.535, 0.2415, 0.7857], ["O", 0.1428, 0.6807, 0.7169], ["Dy", 0.2199, 0.2464, 0.882], ["O", 0.5053, 0.0366, 0.9104], ["O", 0.6857, 0.1915, 0.8532], ["N", 0.3697, 0.8156, 0.7578], ["O", 0.7011, 0.3954, 0.6219], ["Dy", 0.7449, 0.1848, 0.7079], ["Dy", 0.0794, 0.4587, 0.7081], ["Dy", 0.5404, 0.3923, 0.6521], ["N", 0.2303, 0.9643, 0.9647], ["O", 0.2051, 0.3212, 0.9625], ["O", 0.1231, 0.4104, 0.9139], ["Dy", 0.3522, 0.8716, 0.938], ["O", 0.4278, 0.8728, 0.6629], ["Dy", 0.2571, 0.4419, 0.6417], ["Dy", 0.3572, 0.817, 0.813], ["O", 0.6326, 0.3248, 0.9599], ["N", 0.895, 0.2798, 0.9623], ["O", 0.037, 0.5161, 0.6218], ["O", 0.7972, 0.19, 0.6229], ["Dy", 0.5715, 0.9761, 0.8731], ["O", 0.3241, 0.3208, 0.6683], ["Dy", 0.0388, 0.8613, 0.9358], ["Dy", 0.3422, 0.5855, 0.7629], ["Dy", 0.3935, 0.4091, 0.7121], ["O", 0.7619, 0.4279, 0.8186], ["O", 0.588, 0.9661, 0.8069], ["Dy", 0.6661, 0.8296, 0.9403], ["Dy", 0.6416, 0.4751, 0.7881], ["O", 0.883, 0.8817, 0.806], ["O", 0.9265, 0.9658, 0.9612], ["Dy", 0.8252, 0.5648, 0.7135], ["O", 0.174, 0.3806, 0.7374], ["N", 0.135, 0.7985, 0.8071], ["N", 0.4908, 0.5342, 0.6265], ["O", 0.5673, 0.9721, 0.9633], ["Dy", 0.2328, 0.638, 0.8816], ["N", 0.0291, 0.1638, 0.8588], ["O", 0.3679, 0.8259, 0.8581], ["N", 0.1445, 0.7234, 0.9166], ["O", 0.0342, 0.0495, 0.6752], ["O", 0.6138, 0.95, 0.7149], ["Dy", 0.0237, 0.2891, 0.7755], ["O", 0.1066, 0.5298, 0.7762], ["Dy", 0.3343, 0.2011, 0.7669], ["Dy", 0.8919, 0.0791, 0.6475], ["O", 0.648, 0.9159, 0.6172], ["Dy", 0.3482, 0.4351, 0.8267], ["Dy", 0.0029, 0.506, 0.9353], ["O", 0.4301, 0.6373, 0.7173], ["Dy", 0.609, 0.9418, 0.761], ["N", 0.3982, 0.6404, 0.807], ["Dy", 0.5916, 0.3587, 0.8558], ["Dy", 0.6876, 0.1884, 0.9354], ["Dy", 0.8795, 0.966, 0.8827], ["Dy", 0.1244, 0.0, 0.7109], ["O", 0.083, 0.0581, 0.9102], ["O", 0.3211, 0.1876, 0.7231], ["O", 0.3318, 0.4899, 0.8706], ["Dy", 0.9151, 0.8007, 0.6649], ["O", 0.6426, 0.2276, 0.6723], ["Dy", 0.0967, 0.9875, 0.8131], ["N", 0.8957, 0.803, 0.7143], ["O", 0.0582, 0.5187, 0.8544], ["O", 0.8386, 0.6045, 0.763], ["Dy", 0.1794, 0.7188, 0.6495], ["Dy", 0.6924, 0.513, 0.9336], ["Dy", 0.0085, 0.184, 0.9397], ["O", 0.1084, 0.2515, 0.6207], ["O", 0.8922, 0.6502, 0.9596], ["Dy", 0.1447, 0.7486, 0.7605], ["O", 0.737, 0.8469, 0.6671], ["N", 0.6179, 0.5292, 0.6953], ["Dy", 0.1958, 0.0692, 0.6428], ["O", 0.1217, 0.9649, 0.7607], ["O", 0.8655, 0.3948, 0.7212], ["O", 0.2249, 0.5629, 0.6736], ["O", 0.4684, 0.7253, 0.9127], ["Dy", 0.859, 0.3897, 0.6483], ["Dy", 0.6459, 0.776, 0.8172], ["Dy", 0.5642, 0.6384, 0.8801], ["O", 0.3622, 0.2482, 0.85], ["O", 0.8113, 0.3976, 0.9131], ["N", 0.6758, 0.8496, 0.86], ["Dy", 0.3362, 0.5233, 0.9405]]}, "structure_after_r2scan": {"lattice_angstrom": [[9.567, 5.524, 0.0], [-9.567, 5.524, 0.0], [0.0, 0.0, 48.116]], "sites_fractional": [["Ga", 0.0074, 0.5064, 0.5846], ["Ga", 0.1652, 0.8384, 0.5831], ["Ga", 0.9956, 0.9963, 0.5852], ["Ga", 0.152, 0.315, 0.5833], ["Ga", 0.3264, 0.6667, 0.5832], ["Ga", 0.3525, 0.1729, 0.5864], ["Ga", 0.4955, 0.5098, 0.5879], ["Ga", 0.666, 0.8494, 0.5832], ["Ga", 0.4969, 0.997, 0.5746], ["Ga", 0.6655, 0.3465, 0.5853], ["Ga", 0.8303, 0.6672, 0.5768], ["Ga", 0.8262, 0.1747, 0.5855], ["N", 0.1653, 0.6727, 0.5692], ["N", 0.3325, 0.0017, 0.5685], ["N", 0.1704, 0.1579, 0.5713], ["N", 0.3217, 0.494, 0.5715], ["N", 0.4945, 0.8288, 0.5676], ["N", 0.5032, 0.3476, 0.5705], ["N", 0.6654, 0.6765, 0.5713], ["N", 0.8365, 0.0115, 0.5708], ["N", 0.6611, 0.1731, 0.5704], ["N", 0.8375, 0.5031, 0.5697], ["N", 0.9964, 0.8345, 0.5692], ["N", 0.995, 0.3338, 0.5703], ["Ga", 0.1664, 0.6672, 0.5293], ["Ga", 0.3311, 0.0007, 0.5283], ["Ga", 0.1679, 0.1652, 0.5304], ["Ga", 0.3316, 0.4983, 0.5305], ["Ga", 0.4988, 0.8305, 0.5276], ["Ga", 0.5, 0.3354, 0.5304], ["Ga", 0.664, 0.667, 0.5294], ["Ga", 0.8349, 0.0024, 0.53], ["Ga", 0.6686, 0.17, 0.5289], ["Ga", 0.8345, 0.4989, 0.5289], ["Ga", 0.0009, 0.8351, 0.5286], ["Ga", 0.9998, 0.3336, 0.5298], ["N", 0.0, 0.5, 0.5158], ["N", 0.1667, 0.8333, 0.5158], ["N", 0.0, 0.0, 0.5158], ["N", 0.1667, 0.3333, 0.5158], ["N", 0.3333, 0.6667, 0.5158], ["N", 0.3333, 0.1667, 0.5158], ["N", 0.5, 0.5, 0.5158], ["N", 0.6667, 0.8333, 0.5158], ["N", 0.5, 0.0, 0.5158], ["N", 0.6667, 0.3333, 0.5158], ["N", 0.8333, 0.6667, 0.5158], ["N", 0.8333, 0.1667, 0.5158], ["Ga", 0.0, 0.5, 0.4752], ["Ga", 0.1667, 0.8333, 0.4752], ["Ga", 0.0, 0.0, 0.4752], ["Ga", 0.1667, 0.3333, 0.4752], ["Ga", 0.3333, 0.6667, 0.4752], ["Ga", 0.3333, 0.1667, 0.4752], ["Ga", 0.5, 0.5, 0.4752], ["Ga", 0.6667, 0.8333, 0.4752], ["Ga", 0.5, 0.0, 0.4752], ["Ga", 0.6667, 0.3333, 0.4752], ["Ga", 0.8333, 0.6667, 0.4752], ["Ga", 0.8333, 0.1667, 0.4752], ["N", 0.1667, 0.6667, 0.4619], ["N", 0.3333, 1.0, 0.4619], ["N", 0.1667, 0.1667, 0.4619], ["N", 0.3333, 0.5, 0.4619], ["N", 0.5, 0.8333, 0.4619], ["N", 0.5, 0.3333, 0.4619], ["N", 0.6667, 0.6667, 0.4619], ["N", 0.8333, 1.0, 0.4619], ["N", 0.6667, 0.1667, 0.4619], ["N", 0.8333, 0.5, 0.4619], ["N", 0.0, 0.8333, 0.4619], ["N", 1.0, 0.3333, 0.4619], ["Ga", 0.1667, 0.6667, 0.4212], ["Ga", 0.3333, 1.0, 0.4212], ["Ga", 0.1667, 0.1667, 0.4212], ["Ga", 0.3333, 0.5, 0.4212], ["Ga", 0.5, 0.8333, 0.4212], ["Ga", 0.5, 0.3333, 0.4212], ["Ga", 0.6667, 0.6667, 0.4212], ["Ga", 0.8333, 1.0, 0.4212], ["Ga", 0.6667, 0.1667, 0.4212], ["Ga", 0.8333, 0.5, 0.4212], ["Ga", 0.0, 0.8333, 0.4212], ["Ga", 1.0, 0.3333, 0.4212], ["N", 0.0, 0.5, 0.4079], ["N", 0.1667, 0.8333, 0.4079], ["N", 0.0, 0.0, 0.4079], ["N", 0.1667, 0.3333, 0.4079], ["N", 0.3333, 0.6667, 0.4079], ["N", 0.3333, 0.1667, 0.4079], ["N", 0.5, 0.5, 0.4079], ["N", 0.6667, 0.8333, 0.4079], ["N", 0.5, 0.0, 0.4079], ["N", 0.6667, 0.3333, 0.4079], ["N", 0.8333, 0.6667, 0.4079], ["N", 0.8333, 0.1667, 0.4079], ["Ga", 0.0, 0.5, 0.3672], ["Ga", 0.1667, 0.8333, 0.3672], ["Ga", 0.0, 0.0, 0.3672], ["Ga", 0.1667, 0.3333, 0.3672], ["Ga", 0.3333, 0.6667, 0.3672], ["Ga", 0.3333, 0.1667, 0.3672], ["Ga", 0.5, 0.5, 0.3672], ["Ga", 0.6667, 0.8333, 0.3672], ["Ga", 0.5, 0.0, 0.3672], ["Ga", 0.6667, 0.3333, 0.3672], ["Ga", 0.8333, 0.6667, 0.3672], ["Ga", 0.8333, 0.1667, 0.3672], ["N", 0.1667, 0.6667, 0.3539], ["N", 0.3333, 1.0, 0.3539], ["N", 0.1667, 0.1667, 0.3539], ["N", 0.3333, 0.5, 0.3539], ["N", 0.5, 0.8333, 0.3539], ["N", 0.5, 0.3333, 0.3539], ["N", 0.6667, 0.6667, 0.3539], ["N", 0.8333, 1.0, 0.3539], ["N", 0.6667, 0.1667, 0.3539], ["N", 0.8333, 0.5, 0.3539], ["N", 0.0, 0.8333, 0.3539], ["N", 1.0, 0.3333, 0.3539], ["H", 0.3333, 1.0, 0.3327], ["H", 0.1667, 0.1667, 0.3327], ["H", 0.3333, 0.5, 0.3327], ["H", 0.5, 0.8333, 0.3327], ["H", 0.6667, 0.6667, 0.3327], ["H", 0.6667, 0.1667, 0.3327], ["H", 0.8333, 0.5, 0.3327], ["H", 0.0, 0.8333, 0.3327], ["H", 1.0, 0.3333, 0.3327], ["Ga", 0.9896, 0.4745, 0.9999], ["Ga", 0.1754, 0.8444, 0.9983], ["Ga", 0.9926, 0.9949, 0.9995], ["Ga", 0.179, 0.3293, 0.0014], ["Ga", 0.3256, 0.6642, 0.0013], ["Ga", 0.3176, 0.1329, 0.9957], ["Ga", 0.5067, 0.5092, 0.9956], ["Ga", 0.6684, 0.8278, 0.0083], ["Ga", 0.5147, 0.9978, 0.0002], ["Ga", 0.6592, 0.3321, 0.9967], ["Ga", 0.8476, 0.6647, 0.9977], ["Ga", 0.8435, 0.1861, 0.9988], ["N", 0.1543, 0.6616, 0.0117], ["N", 0.3483, 0.995, 0.015], ["N", 0.1659, 0.1544, 0.0127], ["N", 0.3402, 0.5038, 0.0131], ["N", 0.4988, 0.8255, 0.0146], ["N", 0.4881, 0.3267, 0.0092], ["N", 0.679, 0.6645, 0.0135], ["N", 0.8301, 0.006, 0.0131], ["N", 0.6711, 0.1726, 0.0126], ["N", 0.8306, 0.4921, 0.0121], ["N", 0.0024, 0.8336, 0.0129], ["N", 0.0145, 0.3307, 0.0163], ["Ga", 0.1635, 0.6663, 0.053], ["Ga", 0.3352, 0.0004, 0.0542], ["Ga", 0.1675, 0.1649, 0.0533], ["Ga", 0.3348, 0.5005, 0.0535], ["Ga", 0.4978, 0.833, 0.0551], ["Ga", 0.497, 0.3313, 0.0513], ["Ga", 0.668, 0.663, 0.0543], ["Ga", 0.8355, 0.0039, 0.0543], ["Ga", 0.6671, 0.1683, 0.0532], ["Ga", 0.8324, 0.4985, 0.0531], ["Ga", 0.0002, 0.8329, 0.0533], ["Ga", 0.0021, 0.3335, 0.0552], ["N", 0.0, 0.5, 0.0673], ["N", 0.1667, 0.8333, 0.0673], ["N", 0.0, 0.0, 0.0673], ["N", 0.1667, 0.3333, 0.0673], ["N", 0.3333, 0.6667, 0.0673], ["N", 0.3333, 0.1667, 0.0673], ["N", 0.5, 0.5, 0.0673], ["N", 0.6667, 0.8333, 0.0673], ["N", 0.5, 0.0, 0.0673], ["N", 0.6667, 0.3333, 0.0673], ["N", 0.8333, 0.6667, 0.0673], ["N", 0.8333, 0.1667, 0.0673], ["Ga", 0.0, 0.5, 0.108], ["Ga", 0.1667, 0.8333, 0.108], ["Ga", 0.0, 0.0, 0.108], ["Ga", 0.1667, 0.3333, 0.108], ["Ga", 0.3333, 0.6667, 0.108], ["Ga", 0.3333, 0.1667, 0.108], ["Ga", 0.5, 0.5, 0.108], ["Ga", 0.6667, 0.8333, 0.108], ["Ga", 0.5, 0.0, 0.108], ["Ga", 0.6667, 0.3333, 0.108], ["Ga", 0.8333, 0.6667, 0.108], ["Ga", 0.8333, 0.1667, 0.108], ["N", 0.1667, 0.6667, 0.1213], ["N", 0.3333, 1.0, 0.1213], ["N", 0.1667, 0.1667, 0.1213], ["N", 0.3333, 0.5, 0.1213], ["N", 0.5, 0.8333, 0.1213], ["N", 0.5, 0.3333, 0.1213], ["N", 0.6667, 0.6667, 0.1213], ["N", 0.8333, 1.0, 0.1213], ["N", 0.6667, 0.1667, 0.1213], ["N", 0.8333, 0.5, 0.1213], ["N", 0.0, 0.8333, 0.1213], ["N", 1.0, 0.3333, 0.1213], ["Ga", 0.1667, 0.6667, 0.1619], ["Ga", 0.3333, 1.0, 0.1619], ["Ga", 0.1667, 0.1667, 0.1619], ["Ga", 0.3333, 0.5, 0.1619], ["Ga", 0.5, 0.8333, 0.1619], ["Ga", 0.5, 0.3333, 0.1619], ["Ga", 0.6667, 0.6667, 0.1619], ["Ga", 0.8333, 1.0, 0.1619], ["Ga", 0.6667, 0.1667, 0.1619], ["Ga", 0.8333, 0.5, 0.1619], ["Ga", 0.0, 0.8333, 0.1619], ["Ga", 1.0, 0.3333, 0.1619], ["N", 0.0, 0.5, 0.1752], ["N", 0.1667, 0.8333, 0.1752], ["N", 0.0, 0.0, 0.1752], ["N", 0.1667, 0.3333, 0.1752], ["N", 0.3333, 0.6667, 0.1752], ["N", 0.3333, 0.1667, 0.1752], ["N", 0.5, 0.5, 0.1752], ["N", 0.6667, 0.8333, 0.1752], ["N", 0.5, 0.0, 0.1752], ["N", 0.6667, 0.3333, 0.1752], ["N", 0.8333, 0.6667, 0.1752], ["N", 0.8333, 0.1667, 0.1752], ["Ga", 0.0, 0.5, 0.2159], ["Ga", 0.1667, 0.8333, 0.2159], ["Ga", 0.0, 0.0, 0.2159], ["Ga", 0.1667, 0.3333, 0.2159], ["Ga", 0.3333, 0.6667, 0.2159], ["Ga", 0.3333, 0.1667, 0.2159], ["Ga", 0.5, 0.5, 0.2159], ["Ga", 0.6667, 0.8333, 0.2159], ["Ga", 0.5, 0.0, 0.2159], ["Ga", 0.6667, 0.3333, 0.2159], ["Ga", 0.8333, 0.6667, 0.2159], ["Ga", 0.8333, 0.1667, 0.2159], ["N", 0.1667, 0.6667, 0.2292], ["N", 0.3333, 1.0, 0.2292], ["N", 0.1667, 0.1667, 0.2292], ["N", 0.3333, 0.5, 0.2292], ["N", 0.5, 0.8333, 0.2292], ["N", 0.5, 0.3333, 0.2292], ["N", 0.6667, 0.6667, 0.2292], ["N", 0.8333, 1.0, 0.2292], ["N", 0.6667, 0.1667, 0.2292], ["N", 0.8333, 0.5, 0.2292], ["N", 0.0, 0.8333, 0.2292], ["N", 1.0, 0.3333, 0.2292], ["H", 0.3333, 1.0, 0.2504], ["H", 0.1667, 0.1667, 0.2504], ["H", 0.3333, 0.5, 0.2504], ["H", 0.5, 0.8333, 0.2504], ["H", 0.6667, 0.6667, 0.2504], ["H", 0.6667, 0.1667, 0.2504], ["H", 0.8333, 0.5, 0.2504], ["H", 0.0, 0.8333, 0.2504], ["H", 1.0, 0.3333, 0.2504], ["O", 0.3251, 0.6808, 0.6209], ["Dy", 0.897, 0.3198, 0.8625], ["N", 0.4109, 0.1714, 0.6236], ["Dy", 0.6682, 0.778, 0.71], ["O", 0.19, 0.3039, 0.7928], ["Dy", 0.5277, 0.7596, 0.6451], ["O", 0.4513, 0.4642, 0.7589], ["O", 0.9704, 0.966, 0.6235], ["N", 0.5464, 0.5927, 0.959], ["O", 0.5818, 0.4705, 0.8934], ["O", 0.9318, 0.6177, 0.6684], ["O", 0.161, 0.9229, 0.6745], ["Dy", 0.9796, 0.5645, 0.8139], ["O", 0.9109, 0.3296, 0.8126], ["O", 0.1606, 0.8647, 0.62], ["O", 0.7563, 0.7662, 0.9127], ["Dy", 0.6844, 0.2253, 0.8044], ["Dy", 0.546, 0.0897, 0.6404], ["O", 0.7881, 0.0555, 0.9198], ["O", 0.6763, 0.8091, 0.7593], ["O", 0.3012, 0.6754, 0.9636], ["Dy", 0.3741, 0.8106, 0.7084], ["N", 0.5706, 0.5622, 0.8317], ["O", 0.7759, 0.1788, 0.76], ["O", 0.9146, 0.2677, 0.6786], ["Dy", 0.8819, 0.8333, 0.7623], ["O", 0.5151, 0.2718, 0.7886], ["O", 0.1428, 0.6928, 0.715], ["Dy", 0.1951, 0.2704, 0.8826], ["O", 0.5042, 0.0395, 0.9098], ["O", 0.6574, 0.2096, 0.8509], ["N", 0.3631, 0.8296, 0.7571], ["O", 0.7006, 0.4058, 0.6217], ["Dy", 0.7411, 0.1991, 0.7087], ["Dy", 0.0758, 0.4714, 0.7062], ["Dy", 0.5415, 0.4074, 0.6522], ["N", 0.2294, 0.9665, 0.9651], ["O", 0.2051, 0.3277, 0.9636], ["O", 0.1261, 0.4122, 0.9157], ["Dy", 0.3467, 0.874, 0.9378], ["O", 0.4247, 0.8845, 0.6624], ["Dy", 0.2574, 0.455, 0.6406], ["Dy", 0.3514, 0.8302, 0.8108], ["O", 0.6477, 0.3435, 0.9581], ["N", 0.9035, 0.3084, 0.9652], ["O", 0.0375, 0.5197, 0.6224], ["O", 0.7956, 0.1996, 0.623], ["Dy", 0.5545, 0.9937, 0.8691], ["O", 0.3248, 0.3325, 0.6669], ["Dy", 0.0385, 0.8733, 0.9359], ["Dy", 0.3363, 0.5938, 0.7623], ["Dy", 0.394, 0.4308, 0.7109], ["O", 0.7511, 0.4516, 0.8184], ["O", 0.5792, 0.9873, 0.807], ["Dy", 0.649, 0.8414, 0.9398], ["Dy", 0.6342, 0.5036, 0.7884], ["O", 0.877, 0.8756, 0.8076], ["O", 0.9446, 0.9834, 0.9623], ["Dy", 0.8225, 0.5814, 0.7135], ["O", 0.1691, 0.3999, 0.7359], ["N", 0.1262, 0.8035, 0.8052], ["N", 0.4938, 0.5488, 0.626], ["O", 0.564, 0.9818, 0.9633], ["Dy", 0.2274, 0.6563, 0.8803], ["N", 0.9955, 0.1896, 0.8642], ["O", 0.3513, 0.842, 0.8563], ["N", 0.1384, 0.7282, 0.9169], ["O", 0.0369, 0.0715, 0.6759], ["O", 0.6114, 0.9635, 0.7148], ["Dy", 0.0124, 0.3185, 0.7747], ["O", 0.0993, 0.5487, 0.7752], ["Dy", 0.3205, 0.2398, 0.7683], ["Dy", 0.8894, 0.09, 0.6485], ["O", 0.6413, 0.9215, 0.6168], ["Dy", 0.3338, 0.4606, 0.8273], ["Dy", 0.997, 0.5026, 0.9328], ["O", 0.4334, 0.6563, 0.7169], ["Dy", 0.603, 0.9561, 0.7613], ["N", 0.4008, 0.6645, 0.8055], ["Dy", 0.5672, 0.3714, 0.8537], ["Dy", 0.6855, 0.1899, 0.9345], ["Dy", 0.8666, 0.9837, 0.8846], ["Dy", 0.1244, 0.0225, 0.7109], ["O", 0.0755, 0.0706, 0.9101], ["O", 0.3128, 0.2116, 0.7244], ["O", 0.3234, 0.5145, 0.8714], ["Dy", 0.9189, 0.8169, 0.6653], ["O", 0.6395, 0.2401, 0.6725], ["Dy", 0.094, 0.9768, 0.8119], ["N", 0.9004, 0.822, 0.7144], ["O", 0.0501, 0.5388, 0.854], ["O", 0.8304, 0.6187, 0.7618], ["Dy", 0.178, 0.7308, 0.6505], ["Dy", 0.6829, 0.5372, 0.9346], ["Dy", 0.0089, 0.1909, 0.9408], ["O", 0.1111, 0.258, 0.6209], ["O", 0.8865, 0.6626, 0.9591], ["Dy", 0.1369, 0.7539, 0.7589], ["O", 0.7406, 0.8687, 0.6672], ["N", 0.6198, 0.5499, 0.6936], ["Dy", 0.196, 0.0896, 0.6432], ["O", 0.114, 0.0022, 0.765], ["O", 0.8646, 0.4126, 0.72], ["O", 0.2298, 0.5736, 0.6729], ["O", 0.4582, 0.7325, 0.9139], ["Dy", 0.8564, 0.4013, 0.6489], ["Dy", 0.643, 0.794, 0.8184], ["Dy", 0.5581, 0.6523, 0.8803], ["O", 0.3371, 0.2692, 0.8498], ["O", 0.8306, 0.3646, 0.9058], ["N", 0.6628, 0.868, 0.8611], ["Dy", 0.3305, 0.5296, 0.9406]]}, "definitions": "The barrier for holes is the channel's valence edge less the insulator's, and that for electrons is the insulator's conduction edge less the channel's. By our own rule, the glass's valence edge passes over one filled level for every 20 anions, which in oxides usually puts it 0.2 to 0.7 eV under the highest, and with nitrogen can put it further. Its conduction edge passes over up to as many empty levels that are spread over fewer than ten atoms.", "run_times": ["r²SCAN and HSE06 on the channel's crystal in our DFT code (4 atoms): 11 s on 16 vCPUs (Intel Xeon).", "melt, quench and vibrations of the glass with PET-MAD, 6 runs (97 atoms): 1,680 to 1,815 s each on 4 vCPUs (AMD EPYC).", "r²SCAN relaxation of the glass in our DFT code, 6 runs (97 atoms): 115 to 648 s each on 16 vCPUs (AMD EPYC, Intel Xeon).", "levels of the glass in our DFT code, once with HSE06 and twice with dielectric-dependent PBE0, 6 runs (97 atoms): 254 to 353 s each on 16 vCPUs (AMD EPYC).", "melt and quench of the insulator on the channel with PET-MAD, 10 runs (280 atoms): 1,324 to 10,022 s each on 16 vCPUs (AMD EPYC, Intel Xeon).", "r²SCAN relaxation of the stack in our DFT code, 10 runs (370 atoms): 465 to 1,111 s each on 16 vCPUs (AMD EPYC, Intel Xeon)."]}